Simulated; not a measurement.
{"formula": "NiNbO4", "space_group": "P2/c", "property": "band gap and magnetic moments under pressure", "method": {"name": "r²SCAN+U (U = 2.4 eV on Ni), from cells of slightly less and more volume with the shape and atoms relaxed, at 0 K", "program": "dft", "known_error": "In our tests of r²SCAN on nine mostly stiff crystals without moments, the gap's dE/d ln V was on average 1.0 eV from the measured one and its dE/dP 7 meV per GPa, though a soft crystal's error per GPa can be many times that, and those tests say nothing of a magnet's slopes."}, "notes": ["The remaining notes are on the crystal's structure and ground state.", "In our tests on oxides, the gap in r²SCAN with a U missed measured ones by 0.5 eV on average, and was about as often too wide as too narrow.", "r²SCAN+U can choose the wrong magnetic order, or give one to a crystal that really has none."], "values": {"gap_slope_with_pressure_meV_per_GPa": 21.1, "gap_slope_with_log_volume_eV": -3.72, "least_direct_gap_slope_with_log_volume_eV": -3.37, "log_moment_slope_with_log_volume": 2.29, "hydrostatic_bulk_modulus_GPa": 177}, "structure": {"cell": {"a": 4.539, "b": 5.45, "c": 5.043, "beta": 94.22}, "sites": [["Ni", "2e", 0, 0.1501, 0.25], ["Nb", "2f", 0.5, 0.6889, 0.25], ["O", "4g", 0.231, 0.1024, 0.9116], ["O", "4g", 0.2686, 0.3867, 0.4145]], "relaxed_in": "r²SCAN+U (U = 2.4 eV on Ni)", "starting_structure": "a calculated one from the Alexandria database"}, "ground_state": {"method": "r²SCAN+U", "program": "dft", "energy_above_hull_meV_per_atom": 109, "band_gap_eV": 0.19, "magnetic_order": "ferromagnetic"}, "notes_on_the_results": {"notes": ["With 1% less and more volume (steps of 0.01 in ln V), and the shape and atoms relaxed, in the same magnetic order, the pressure changes by +1.81 and −1.73 GPa, which is a bulk modulus of 177 GPa. Each 1% of volume changes a by 0.22%, b by 0.39% and c by 0.38%, and the angles too.", "The r²SCAN+U gap changes by +37 meV when squeezed and by −37 meV when stretched, so dE/d ln V is −3.72 eV and dE/dP is 21.1 meV per GPa.", "The least direct gap changes by +32 meV when squeezed and by −35 meV when stretched, so its dE/d ln V is −3.37 eV and its dE/dP is 19.1 meV per GPa.", "The integral of the spin density's size, which is 0.25 μB per atom, changes by −2.19% when squeezed and by +2.39% when stretched, so d ln m/d ln V is 2.29. The net moment doesn't change."]}, "run_times": {"this_property": ["r²SCAN+U relaxation in a fixed cell, 7 runs (12 atoms, 320 k-points, spin-polarised): from 16 s (1 step) to 69 s (5 steps) on 16 vCPUs (AMD EPYC), summing to 3.7 min.", "r²SCAN+U single point with band energies, 3 runs (12 atoms, 320 k-points, spin-polarised): from 18 s to 21 s (both of those: bands at 287 k-points) on 16 vCPUs (AMD EPYC), summing to 59 s.", "Together these used 75 vCPU-minutes."]}}